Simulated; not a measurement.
{"formula": "Na4LiVCl8", "space_group": "Cmmm", "property": "magnetic ordering temperature, exchange couplings and magnons", "method": {"name": "r²SCAN+U (U = 1 eV on V) fit to collinear orders' energies, with a classical Monte Carlo", "program": "The DFT code and UppASD 6.0.2", "known_error": "On oxides and fluorides with a U it was mostly too low, and came within a quarter of the measured ordering temperature for 7 of 9 in our first test but only 1 of 11 in a second, where it gave 0.1 to 2 times the measured one, and it was far too high for a ferromagnetic iodide."}, "notes": ["These values belong to the calculated collinear order, which may well not be the real one, and another order would have others.", "The couplings are from the energies of collinear orders, with the relaxed crystal held. 10 runs were made, in cells of up to 28 atoms. The k-meshes have 16 to 18 points.", "The model leaves out anisotropy, which can hold a collinear order against a small gain.", "The Curie–Weiss temperature is much rougher than an ordering temperature, and can have the wrong sign where couplings compete.", "A coupling's neighbours are the number of such pairs that an atom of its first site has, on average.", "With the same couplings, quantum spins S would have mean-field and Curie–Weiss temperatures (S + 1)/S times as large as these classical ones.", "With a U the couplings and magnons may still be too strong. Classical spins order too low, which can hide that in the temperature.", "The remaining notes are on the crystal's structure and ground state.", "In our tests on five chlorides and bromides, the gap in r²SCAN with a U was up to 1.5 eV too narrow.", "r²SCAN+U can choose the wrong magnetic order, or give one to a crystal that really has none."], "caution": "Some of these results are doubtful; see the notes after them.", "values": {"curie_temperature_K": null, "mean_field_temperature_K": null, "curie_weiss_temperature_K": -0.91, "model_keeps_the_order": false, "magnon_bandwidth_meV": null, "mean_spins_with_what_they_induce_μB": {"V": 2.0}, "chief_couplings": [{"pair": "V–V", "distance_Å": 6.79, "neighbours": 4, "J_meV": -0.05}, {"pair": "V–V", "distance_Å": 7.7, "neighbours": 2, "J_meV": -0.01}, {"pair": "V–V", "distance_Å": 7.88, "neighbours": 2, "J_meV": -0.01}]}, "structure": {"cell": {"a": 7.882, "b": 11.053, "c": 7.697}, "sites": [["Na", "8m", 0.25, 0.25, 0.2434], ["Li", "2a", 0, 0, 0], ["V", "2d", 0, 0, 0.5], ["Cl", "4i", 0, 0.2247, 0], ["Cl", "4j", 0, 0.2226, 0.5], ["Cl", "8o", 0.2133, 0, 0.2796]], "relaxed_in": "r²SCAN+U (U = 1 eV on V)", "starting_structure": "a calculated one, made by putting other elements into a structure from the Materials Project or the Crystallography Open Database and relaxing it with the learned potential PET-OMat"}, "ground_state": {"method": "r²SCAN+U", "program": "dft", "energy_above_hull_meV_per_atom": 3, "magnetic_order": "ferromagnetic", "kind_of_order_is_decided_in_this_method": false}, "notes_on_the_results": {"notes": ["They are fitted to E = −Σ J e·e over pairs of unit vectors, so a positive J favours parallel spins. There are 3 couplings, out to 7.9 Å, which take in those of longer bonds. The fit misses the energies by 0.00 meV per spin, where those energies span 0.22 meV per spin. One of the orders lies 0.22 meV per spin below the calculated order.", "All of one atom's couplings add up to: V −0.24 meV.", "Cooled in UppASD, the model ends in another collinear order, 0.22 meV per spin below this order. In that state the V–V pairs at 6.79 Å that are parallel in this order have a mean cosine of −1.00, and the V–V pairs at 7.70 Å that are parallel in this order have a mean cosine of −1.00.", "In a classical Monte Carlo (UppASD) the cooled state orders at 0.53 K, against 0.81 K in mean field. Since that state isn't the collinear order that was calculated, neither of its temperatures is given as a value.", "The remaining notes are on the crystal's structure and ground state.", "The magnetic order is undecided, since the lowest states are too close to rank with confidence.", "The gap depends on the order: in r²SCAN+U and on the same k-points, another state, with opposed spins and no net moment, has a gap that is 0.07 eV wider."]}, "run_times": {"this_property": ["r²SCAN+U single point, 4 runs (28 atoms, 18 k-points, spin-polarised): 6 to 19 s each on 16 vCPUs, summing to 51 s.", "r²SCAN+U single point, 6 runs (28 atoms, spin-polarised): from 41 s to 57 s (both of those: 18 k-points) on 4 vCPUs (Intel Xeon), summing to 4.8 min.", "UppASD, classical Heisenberg Monte Carlo temperature scan with the model's ground state (1 spin and 4 couplings per cell, supercells of some thousands of spins): 27 s on 16 vCPUs (AMD EPYC).", "Together these used 40 vCPU-minutes."]}}